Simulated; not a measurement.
{"formula": "FeS2", "space_group": "Pa-3", "property": "the elastic constants, and the bulk, shear and Young's moduli", "method": {"name": "small strains, starting from the crystal as relaxed in PBE", "program": "our DFT code", "run_in": "PBE", "as_run": ["Our DFT code strained the relaxed crystal, in PBE."], "in_general": "The cell is strained slightly along each independent direction, its atoms are relaxed, and the elastic constants are read from the stresses, in the ground state's own method and magnetic order. The moduli are Hill's means for a dense polycrystal at 0 K. They say how a perfect crystal gives at first, and nothing of when it yields or breaks. Our DFT code, VASP or ABINIT gives the forces and stresses, and our own scripts fit the constants to them. Outside our DFT code they also relax the atoms, and they correct VASP's stress for its cutoff."}, "notes": ["Our DFT code strained the relaxed crystal, in PBE."], "structure": {"cell": {"a": 5.403}, "sites": [["Fe", "4a", 0, 0, 0], ["S", "8c", 0.3826, 0.3826, 0.3826]], "relaxed_in": "PBE", "starting_structure": "a measured one from the Crystallography Open Database"}, "values": {"bulk_modulus_in_GPa": 157, "shear_modulus_in_GPa": 136, "Young's_modulus_in_GPa": 318}, "notes_on_the_results": {"notes": ["Elastic constants in GPa (atoms relaxed under strains of about 1%): C₁₁ = 399, C₁₂ = 36.0, C₄₄ = 113.", "A polycrystal, by Hill's mean: bulk modulus 157 GPa, shear modulus 136 GPa, Young's modulus 318 GPa, Poisson's ratio 0.16."]}, "run_times": {"this_calculation": ["Our DFT code, PBE relaxation in a fixed cell for the elastic constants, 2 runs (12 atoms, 13×13×13 k-mesh, 3 steps): 75 to 95 s each on 16 vCPUs (Intel Xeon)."]}}